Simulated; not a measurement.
{"property": "XPS core-level shifts at a defect", "host": "orthorhombic Si₂N₂O", "formula": "Si2N2O", "space_group": "Cmc2_1", "defect": "P on a site of Si next to P on a site of Si", "symbol": "P_Si–P_Si(0)", "charge": 0, "series": ["Core-level shifts of P in orthorhombic Si₂N₂O", "Core-level shifts of the host's atoms around a guest on a site of Si next to P on a site of Si in orthorhombic Si₂N₂O"], "method": "Every value is calculated by DFT, and not measured, in the plane-wave PAW program VASP 6.6.1. The cell has 160 sites, on a lattice from r²SCAN in our DFT code, with one mean-value k-point, a cutoff of 410 eV and the PAW files N, O, P_GW and Si_GW. The start is the lowest state of this charge in an earlier search of many sites, shapes and spins, in r²SCAN and HSE06. Its relaxation is in the meta-GGA r²SCAN, as a closed shell. That state's bonds, charges and core levels are used to choose at most three atoms, within 5.5 Å of the defect. On that structure, r²SCAN, the screened hybrid HSE06 and the GGA PBEsol give each one's binding energy as the difference of two total energies (ΔSCF), without and with a whole core hole. Its electron leaves the cell, the valence electrons relax, and the atoms and the other core electrons are held. The hole has no spin, and there is no spin–orbit coupling. Such an energy holds a constant of the PAW file, so only its shift is given, from a reference in the same supercell. Our own code aligns each cell with the perfect one by its far atoms' core levels, and takes out the potential of a charged defect's images, as Kumagai and Oba's point charges (Phys. Rev. B 89, 195205) in the crystal's calculated static permittivity. Bader charges are from critic2, with the smooth valence density summed in the whole density's basins, so they can differ from all-electron ones. The warm-ups start from neutral atoms' density, which in a charged cell draws a harmless warning from VASP's mixer (BRMIX).", "definitions": "A positive shift is to a higher binding energy. It's that between two peaks of one sample, with one Fermi level, in the limit of few defects. A defect that moves the Fermi level also moves all the peaks together, which isn't counted. A charged defect's own potential is counted, with no screening by free carriers or by a nearby defect of the other sign. The initial-state part is from the Kohn–Sham core level in the ground state, and the screening part is the rest, which is negative where the electrons screen the hole better than at the reference. The final state is the one that an SCF with a closed shell reached, and there are no satellites, widths or intensities. Few atoms lie beside a dilute defect, so a shift doesn't show that its peak could be seen. A small v is a vacancy.", "lab_check": "This method missed its lab check, whose mark was a mean miss of 25%. On 36 shifts of a host's atom with one or two known bonds changed, r²SCAN's mean miss was 0.63 eV, or 56% of the measured shifts' mean size (59% in HSE06 and 52% in PBEsol). Of the 34 that were measured at 0.3 eV or more, it gave 33 the right sign and 1 almost no shift, but it gave the smaller shift of Si–H in silicon the wrong sign. All are lines of O, C, Si, Ge or As, so no metal's line was checked, and none was measured at a lone defect in a bulk crystal. They are of the same bond at a surface, at an interface or in a film, where its strain, screening and charge differ. Our shift was too large in 13 of the 14 where our defect was charged (mostly O–H), and too small in 15 of the 22 where it was neutral. On 6 shifts between two forms of a guest, mostly in heavily doped or implanted samples, r²SCAN's mean miss was 2.55 eV (89%), with every sign right. Most of that miss is from two shifts in SiO₂ between forms of opposite charge, which it made about 2.5 times too large.", "known_error": "In our tests in r²SCAN, a cell about twice as large moved 35 shifts at 16 charged defects by a mean 0.02 eV (1.5% of their mean size) and at most 0.08, and 12 shifts at 6 neutral ones by a mean 0.04 eV (6%) and at most 0.15, at a deep defect in silicon. A cutoff of 600 eV with harder PAW files for the light elements moved 20 shifts by a mean 0.01 eV (0.7%). Like atoms' core levels in the perfect cells differ by up to 0.04 eV, and mostly by under 0.01, so a shift of under 0.1 eV means little. Searching 61 defects again, with three times the random moves, found a lower state at 7 of their 183 stable charges (4%).", "notes": ["In our tests on a few gas molecules, the frozen core of this PAW file for P made P 2p shifts about 8% larger than all-electron ΔSCF's in PySCF."], "lines": [{"line": "P 2p", "atom": "P1", "which": "the defect's own P", "neighbours_in_r²SCAN": "1 O at 1.61 Å and 2 N at 1.76 to 1.78 Å", "Bader_charge_in_r²SCAN_e": 2.1, "against": "the line of P_Si(+1) in the same crystal", "shift_eV": {"r²SCAN": -3.31, "HSE06": -3.31, "PBEsol": -3.09}, "agreement_between_methods": "The three methods agree on the sign. They span 0.22 eV, or 7% of their mean size.", "parts_in_r²SCAN_eV": {"initial_state": -3.25, "screening": -0.06}, "alignment_and_images_included_in_r²SCAN_eV": -0.56, "reference_sites_in_r²SCAN": [{"neighbours": "1 O at 1.56 Å and 3 N at 1.64 to 1.65 Å", "Bader_charge_e": 3.56}]}, {"line": "P 2p", "atom": "P2", "which": "the defect's own P", "neighbours_in_r²SCAN": "3 N at 1.53 to 1.68 Å and 1 O at 1.58 Å", "Bader_charge_in_r²SCAN_e": 3.55, "against": "the line of P_Si(+1) in the same crystal", "shift_eV": {"r²SCAN": -1.82, "HSE06": -1.85, "PBEsol": -1.75}, "agreement_between_methods": "The three methods agree on the sign. They span 0.10 eV, or 6% of their mean size.", "parts_in_r²SCAN_eV": {"initial_state": -1.85, "screening": 0.03}, "alignment_and_images_included_in_r²SCAN_eV": -0.56, "reference_sites_in_r²SCAN": [{"neighbours": "1 O at 1.56 Å and 3 N at 1.64 to 1.65 Å", "Bader_charge_e": 3.56}]}, {"line": "N 1s", "atom": "N3", "which": "the N whose bonds the defect changes most, or one of several such, which is on or near a site of its own, 1.5 Å from the nearest part of the defect", "neighbours_in_r²SCAN": "1 P at 1.53 Å and 1 Si at 1.66 Å", "Bader_charge_in_r²SCAN_e": -2.14, "against": "the line of N in the perfect crystal", "shift_eV": {"r²SCAN": -1.33, "HSE06": -1.37, "PBEsol": -1.28}, "agreement_between_methods": "The three methods agree on the sign. They span 0.09 eV, or 7% of their mean size.", "parts_in_r²SCAN_eV": {"initial_state": -1.32, "screening": -0.01}, "alignment_and_images_included_in_r²SCAN_eV": -0.02, "reference_sites_in_r²SCAN": [{"neighbours": "3 Si at 1.72 to 1.73 Å", "Bader_charge_e": -2.31}]}], "structure_in_r²SCAN": {"shape": "One P lies between the sites, with 1 O at 1.61 Å and 2 N at 1.76 to 1.78 Å. One P lies on a 4-fold site of Si, with 3 N at 1.53 to 1.68 Å and 1 O at 1.58 Å. A 4-fold site of Si is empty, 1.21 Å from the P and 3.05 Å from the P. Those two atoms are 4.21 Å apart.", "largest_force_eV_per_Å": 0.02, "triplet_above_the_closed_shell_at_this_structure_and_k_point_eV": 4.27, "nearest_and_most_shifted_atoms": {"columns": "atom, x, y and z (Å from the defect's middle), Bader charge (e), and initial-state shift (eV; N 1s, O 1s, P 2p and Si 2p) from its own site in the perfect crystal, or for one of the defect's own atoms from its reference", "rows": ["P1 0.811 1.578 -0.295 +2.10 -3.25", "P2 -1.043 -2.174 0.176 +3.55 -1.85", "N3 -0.259 -1.069 0.893 -2.14 -1.32", "O4 -2.601 -1.933 0.297 -1.61 +0.61", "O5 1.781 0.554 0.486 -1.59 +0.36", "N6 -0.692 -2.279 -1.449 -2.24 +0.72", "N7 -0.527 1.919 0.794 -2.21 +0.12", "N8 -0.021 0.617 -1.542 -2.19 +0.19", "N9 -0.779 -3.699 0.841 -2.25 +0.56", "Si10 -1.094 3.418 0.107 +3.12 -0.04", "N11 -0.813 3.291 -1.598 -2.29 +0.07", "Si12 0.246 -0.965 -2.182 +3.12 +0.29", "Si13 -1.094 1.736 -2.321 +3.12 -0.03", "Si14 -0.976 1.662 2.445 +3.12 -0.01", "Si15 3.409 0.540 0.149 +3.11 +0.04", "Si16 0.221 -1.089 2.480 +3.13 -0.54", "N17 -0.670 -2.331 3.323 -2.31 -0.30"]}, "references": {"P_Si(+1)": "One P lies on a 4-fold site of Si, with 1 O at 1.56 Å and 3 N at 1.64 to 1.65 Å."}, "primitive_cell_Å": ["0.0000 0.0000 4.8559", "4.4423 2.7505 0.0000", "-4.4423 2.7505 0.0000"], "supercell_matrix": [[-2, 2, 1], [-2, -2, -1], [0, -2, 1]], "nearest_image_Å": 13.5}, "run_times": ["r²SCAN relaxation in VASP, with core levels and a triplet's single point, 2 runs (160 atoms): 778 to 976 s each on 16 vCPUs (AMD EPYC).", "r²SCAN relaxation of the perfect cell in VASP, with core levels (160 atoms): 292 s on 16 vCPUs (AMD EPYC).", "r²SCAN single point in VASP, and its Bader charges in critic2, 3 runs (160 atoms): 248 to 393 s each on 16 vCPUs (AMD EPYC).", "r²SCAN single points without a core hole and with each, in VASP, from a semilocal warm-up, 3 runs (160 atoms): 331 to 877 s each on 16 vCPUs (AMD EPYC).", "HSE06 single point without a core hole, in VASP, from a semilocal warm-up, 3 runs (160 atoms): 544 to 995 s each on 16 vCPUs (AMD EPYC, Intel Xeon).", "HSE06 single point with a core hole, in VASP, from a semilocal warm-up, 5 runs (160 atoms): 562 to 958 s each on 16 vCPUs (AMD EPYC, Intel Xeon).", "PBEsol single points without a core hole and with each, in VASP, from a semilocal warm-up, 3 runs (160 atoms): 149 to 591 s each on 16 vCPUs (AMD EPYC).", "PBEsol single point without a core hole, in VASP, from a semilocal warm-up (160 atoms): 70 s on 16 vCPUs (AMD EPYC)."]}